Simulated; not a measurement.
{"property": "migration barrier of a dopant or an impurity", "host": "WS2", "host_structure": "bulk 2H", "guest": "Cl", "defect": "interstitial Cl", "charge": 1, "unpaired_electrons": 0, "choice_of_charge": "A rough first look in r²SCAN tried the charges +1 and −1. This one was taken as the lowest of those over part of the gap. It needn't be the stable one at a given Fermi level.", "definition": "The highest point of the lowest path that was found on which the guest can travel without end in at least one direction, counted from the defect's lowest form (a form is a relaxed local minimum), at a fixed charge and spin. As for diffusion in equilibrium, the path needn't pass through that form, though a guest that starts there has to get out of it first. The guest may take a host atom's site while that atom stays beside it (within 3.3 Å for the lowest form, unless the path has a lower one, and about 4.7 Å on the way, or 0.3 Å more in the larger cell). It leaves out the energy to form the defect, and any trapping at others.", "method": "Plane-wave PAW DFT in our DFT code, on the host's measured lattice (Schutte et al., 1987, doi:10.1016/0022-4596(87)90057-0), with the supercell fixed and all atoms free, but for one far atom in each layer, whose two coordinates along the layer were fixed to keep the layers in register. Forms were relaxed from many starts and joined by climbing-image elastic bands, in r²SCAN at 420 eV, in 72 sites with one mean-value k-point. The search then went on from its low forms and hops in 192 sites with one mean-value k-point. In all it took 71 relaxations and 40 bands in r²SCAN. r²SCAN's barrier is from single points on the deciding structures, at 520 eV with 2×2×2 k-points. HSE06's adds to each of those the change from r²SCAN to HSE06 in the 72-site cell, where both relaxed the forms and the bands. HSE06 had no search of its own. The barrier has no spin polarisation. Single points at 420 eV, with the searches' k-points, then tested the lowest form and the highest saddle against r²SCAN's triplet and, if that lay under 2.5 eV above, against a start with opposite spins. Warnings about magnetism can come from those. A charged cell has a uniform background, and no correction, which would nearly cancel in a barrier. There is no zero-point, thermal, spin–orbit or added dispersion term.", "known_errors": "Against measured barriers of interstitials, r²SCAN missed 13 in covalent semiconductors, mostly silicon, by 0.11 eV on average (at worst 0.75 too low); 5 of H, Li and He in TiO₂, SnO₂ and In₂O₃ by 0.42 eV on average (at worst 1.15 too low); and 10 loosely measured ones, most in nitrides, by 0.43 eV on average (at worst 1.15 too low). HSE06 did about as well. None was of a halogen or in HfO₂, ZrO₂ or Al₂O₃, and a measured barrier can include trapping or be along a harder direction. The search can miss a lower form or path. A second one, with other random starts and twice the effort, moved 3 of 97 barriers by over 0.1 eV. VASP, on the same structures, came within 0.02 eV of 18 r²SCAN barriers of closed-shell defects in hosts with a gap, on average, and 0.11 at worst.", "migration_barrier_eV": {"r2SCAN": 0.09, "HSE06": 0.04}, "r2SCAN_barrier_is_for_travel": "within the (0 0 1) plane", "directions": {"about": "These are r²SCAN's as relaxed, and those by extent count from form A. Directions and planes are in the conventional cell, and stand for their equivalents, which together may span more dimensions than one path does. All but the lowest had a lighter search, and so are upper bounds.", "r2SCAN_barriers_by_extent_of_travel_eV": {"within the (0 0 1) plane": 0.09}}, "path": {"about": "Structures and energies here are r²SCAN's as relaxed, before the final single points, and energies count from form A. A letter stands for all of a form's copies by symmetry, and a hop may be taken either way. Up to five of the lowest forms are listed, with those on the path. Other atoms than those named may lie well off their sites.", "forms": {"A": {"r2SCAN_energy_eV": 0.0, "is": "Cl between the sites. Nearest to the guest are 2 S at 2.12 to 2.17 Å."}, "B": {"r2SCAN_energy_eV": 0.09, "is": "Cl between the sites. Nearest to the guest are 1 S at 1.90 Å."}, "C": {"r2SCAN_energy_eV": 0.61, "is": "Cl between the sites. Nearest to the guest are 6 S at 2.59 to 2.60 Å."}, "D": {"r2SCAN_energy_eV": 1.07, "is": "Cl on a site of S, with a displaced S atom 2.8 Å from it. Nearest to the guest are 3 W at 2.40 to 2.47 Å and 1 S at 2.75 Å."}, "E": {"r2SCAN_energy_eV": 1.49, "is": "Cl between the sites. Nearest to the guest are 1 S at 1.99 Å."}}, "hops": [{"hop": 1, "between": ["A", "A"], "largest_moves": "Cl by 1.5 Å", "r2SCAN_energies_along_it_eV": [0.01, 0.05, 0.09, 0.04, 0.01], "is_the_highest": true}], "a_sequence_of_hops_that_repeats": [1], "at_the_highest_saddle": "Nearest to the guest are 1 S at 1.90 Å."}, "r2SCAN_as_relaxed_by_sites_in_the_supercell_eV": {"72": 0.07, "192": 0.09, "72, for the larger cell's form and saddle": 0.07}, "structures": {"about": "The cells are the host's measured ones. The atoms are those within 4.5 Å of the guest, in Å from it, as r²SCAN relaxed them. The saddle needn't lie beside the lowest form.", "space_group": "P6_3/mmc (194)", "conventional_cell_ang": [[3.153, 0.0, 0.0], [-1.577, 2.731, 0.0], [0.0, 0.0, 12.323]], "supercell_ang": [[12.612, 0.0, 0.0], [-6.306, 10.922, 0.0], [0.0, 0.0, 24.646]], "lowest_form": ["Cl 0.00 0.00 0.00", "S -0.75 0.43 1.93", "S 0.81 -0.47 -1.96", "S -0.79 2.26 -1.75", "S -2.35 -0.44 -1.76", "S 0.85 -2.29 1.71", "S 2.41 0.41 1.71", "W 0.88 -0.51 3.33", "W -0.81 0.47 -3.37", "S 0.83 3.14 1.65", "S -2.31 -2.29 1.65", "S -0.77 -3.18 -1.69", "S 2.37 2.25 -1.69", "W -0.74 2.31 3.27", "W -2.37 -0.51 3.27", "W 0.80 -2.34 -3.31", "W 2.43 0.48 -3.32", "S -2.31 3.15 1.64", "S -3.89 0.42 1.64", "S 2.37 -3.19 -1.68", "S 3.95 -0.46 -1.68"], "highest_saddle": ["Cl 0.00 0.00 0.00", "S 0.09 0.05 1.90", "S -1.53 -0.88 -2.01", "S 1.71 -0.87 -1.99", "S 0.10 1.92 -1.99", "S -1.48 -2.64 1.46", "S -3.03 0.04 1.46", "S 1.66 -2.65 1.45", "S -1.46 2.77 1.45", "W 0.10 0.06 -3.52", "S 3.22 0.04 1.45", "S 1.64 2.76 1.45", "W -1.57 -0.91 3.14", "W 0.09 1.98 3.12", "W 1.76 -0.91 3.12", "S 0.09 -3.57 -1.90", "S -3.04 1.86 -1.90", "S 3.23 1.87 -1.90"]}, "warnings_in_any_run_including_those_set_aside": {"cutoff_below_recommended": "The cutoff of 420 eV is below the recommended 500 eV.", "barrier_in_doubt": "The path is highest at an end point, so it has no barrier, to the accuracy of force_tolerance.", "neb_end_point": "The last end point has a residual force of 0.11 eV/Å, so the barrier from this end point is underestimated.", "lost_moment": "An atom or the cell lost its initial magnetic moment."}, "run_times": ["a first look at one charge, with several r²SCAN relaxations side by side, in our DFT code (73 atoms): 200 s on 16 vCPUs (AMD EPYC).", "a stretch of the search, which is many r²SCAN relaxations and elastic bands, in our DFT code, 2 runs (73 to 193 atoms): 4,567 to 4,996 s each on 16 vCPUs (AMD EPYC).", "r²SCAN single point, in our DFT code, 2 runs (73 atoms): 20 to 27 s each on 16 vCPUs (AMD EPYC).", "r²SCAN single point, at the higher cutoff and on the finer mesh, in our DFT code, 3 runs (193 atoms): 225 to 235 s each on 16 vCPUs (AMD EPYC).", "relaxations in r²SCAN and then in HSE06, in our DFT code, 2 runs (73 atoms): 94 to 149 s each on 16 vCPUs (AMD EPYC).", "elastic bands in r²SCAN and then in HSE06, with their ends' relaxations, in our DFT code (73 atoms): 429 s on 16 vCPUs (AMD EPYC).", "HSE06 single point, in our DFT code (73 atoms): 59 s on 16 vCPUs (AMD EPYC).", "r²SCAN single points that test a closed shell against spin-polarised states, in our DFT code (193 atoms): 514 s on 16 vCPUs (AMD EPYC).", "r²SCAN and HSE06 single points that test a closed shell against spin-polarised states, in our DFT code, 2 runs (73 atoms): 355 to 429 s each on 16 vCPUs (AMD EPYC)."]}